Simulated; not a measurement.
{"formula": "NiCO3", "space_group": "R-3c", "property": "relaxed structure and ground state", "method": {"name": "r²SCAN", "program": "ABINIT 10.8.3", "in_general": "The crystal is relaxed with density functional theory in ABINIT, a plane-wave PAW code, using r²SCAN, a meta-GGA functional, with spin. DFT starts from a learned potential's guess (PET-MAD or PET-OMat) where that lies near the starting structure, and from the starting structure too where the guess goes far. A few collinear magnetic orders are tried wherever a moment survives, and the relaxation keeps the starting symmetry unless such an order lowers it. All this is at 0 K, for perfectly ordered crystals, without zero-point energy, spin–orbit coupling, a Hubbard U or long-range dispersion forces. ABINIT's PAW files are the JTH set, which was made with PBE.", "caveats": ["With this program's PAW files, the formation energies of some oxides, nitrides and fluorides lay 0.04 to 0.07 eV per atom from another program's in tests."]}, "values": {"volume_Å3_per_atom": 8.92, "density_g_per_cm3": 4.42, "formation_energy_eV_per_atom": -1.412, "band_gap_eV": 3.04, "least_direct_gap_eV": 3.06, "magnetic_order": "antiferromagnetic", "net_spin_moment_μB_per_formula_unit": 0.0, "largest_atomic_spin_moment_μB": 1.67}, "structure": {"cell": {"a": 4.593, "c": 14.653}, "sites": [["Ni", "6b", 0, 0, 0], ["C", "6a", 0, 0, 0.25], ["O", "18e", 0.2797, 0, 0.25]], "relaxed_in": "r²SCAN", "starting_structure": "a measured one from the Crystallography Open Database", "before_relaxation": {"space_group": "R-3c", "cell": {"a": 4.612, "c": 14.735}, "sites": [["Ni", "6b", 0, 0, 0], ["C", "6a", 0, 0, 0.25], ["O", "18e", 0.2799, 0, 0.25]]}}, "measured": ["Measured at an unlisted temperature: a = 4.612 Å and c = 14.735 Å (Pertlik, Acta Crystallographica C, 1986; COD 9007712). The relaxed volume is 1.4% smaller. In the measured cell, the relaxed fractional coordinates put every atom within 0.01 Å of its measured place."], "notes_on_the_results": {"notes": ["Relaxed NiCO₃: space group R-3c, 10 atoms in the primitive cell, 8.92 Å³ per atom, 4.42 g/cm³", "Neighbours: Ni has 6 O at 2.07 Å [NiO₆ octahedron]. C has 3 O at 1.28 Å. O has 1 C at 1.28 Å and 2 Ni at 2.07 Å. The shortest Ni–Ni distance is 3.60 Å.", "Formation energy: −1.412 eV per atom, from ferromagnetic fcc Ni (space group Fm-3m), graphite (space group P6_3/mmc) and O₂ molecules.", "Magnetism: antiferromagnetic, with no net moment. Spins are opposed in all of the Ni–Ni pairs at 3.60 Å and in none at 4.59 Å. The spins form alternating (001) layers, 2.4 Å apart. The moments within atomic spheres, whose radii are about 0.4 of each atom's shortest bond and so grow with it, are Ni ±1.67 μB.", "This is the lowest state found from seven collinear starts. On the structure relaxed from parallel spins, rougher runs with fewer k-points give the states these energies in meV per Ni, by the share of Ni–Ni pairs that are opposed: this order (all at 3.60 Å and none at 4.59 Å), −7.2; parallel, 0; half at 3.60 Å and none at 4.59 Å, +21; half at 3.60 Å and 2/3 at 4.59 Å, +77. With the full k-points, and relaxed only where that promised a gain, this state lies 7.1 meV per Ni below parallel spins. This order promised next to none, so its structure is the one to which the parallel start relaxed. The list leaves out further states, from +86 up.", "Band gap (r²SCAN): 3.04 eV, indirect, from the zone-boundary point k = (0, 0.5, 1) to a point near k = (0.02, 0.38, 0.44). At their nearest, the two edges' k-points lie 0.30 Å⁻¹ apart. The least direct gap is 3.06 eV, at the zone-boundary point k = (0, 0.5, 1). Here k is in the reciprocal axes of the conventional cell."]}, "run_times": {"this_calculation": ["ABINIT, r²SCAN single point, 10 runs: from 76 s (10 atoms, 4×4×4 k-mesh, light settings) to 9.5 min (20 atoms, 32 k-points, spin-polarised, light settings) on 16 vCPUs (AMD EPYC), summing to 43 min.", "The learned potential PET-OMat, finite-difference Hessian to precondition DFT's relaxation (10 atoms): 11 s on 4 vCPUs (AMD EPYC).", "ABINIT, r²SCAN relaxation (10 atoms, 4×4×4 k-mesh, spin-polarised, 2 steps): 4.5 min on 16 vCPUs (AMD EPYC).", "ABINIT, r²SCAN single point with band energies (10 atoms, 245 k-points, bands at 264 k-points, spin-polarised): 7.4 min on 16 vCPUs (AMD EPYC).", "Together these used 15 vCPU-hours."]}}